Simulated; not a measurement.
{"formula": "Y2Cr2Si2C", "space_group": "C2/m", "property": "surface energy and work function", "of": {"face": "(2 0 -1)", "terminations": ["Y, with C at 0.82 Å beneath it as cut", "Cr, with Si at 0.37 Å beneath it as cut"]}, "method": {"name": "r²SCAN on a slab", "program": "dft", "known_error": "In our r²SCAN tests on four faces of Fe and Ni, work functions were 0.25 to 1.0 eV too low, and Fe's mean surface energy matched measurement; other magnets' are untested."}, "notes": ["The slab was started in the crystal's magnetic order, and no other was tried at the face.", "The surface stress is rough: in our test on one face of a metal, it went from 0.8 to 1.9 N/m with the mesh and the thickness.", "The moments are sizes, for each element's outermost atoms, however deep those lie. Each is within a sphere whose radius is about 0.4 of its atom's shortest bond, so a change in that bond at the face changes the value by that alone.", "The cut breaks 22.4 Y–Cr (3.17 to 3.27 Å), 22.4 Y–Si (3.01 to 3.06 Å) and 4.5 Cr–C (1.90 Å) bonds per nm², for the two new faces together.", "The slab's two sides differ, so its energy and stress are their means, and any pair of numbers is in the order of the terminations.", "The slab is bare and stoichiometric. A learned potential (PET-OMat) chose its cut and starting positions, from which r²SCAN relaxed it, with its middle held. A reconstruction may have been missed, and no other thickness was tried.", "The remaining notes are on the crystal's structure and ground state.", "r²SCAN can give a metal moments that are too large, or that the real one lacks, and can choose the wrong order."], "values": {"mean_surface_energy_J_per_m2": 2.19, "work_function_eV": [2.51, 4.35], "mean_tensile_surface_stress_averaged_over_directions_N_per_m": 0.9, "outer_atoms_move_out_from_slab_middle_A": [{"Y": -0.14}, {"Cr": -0.14}], "moment_within_spheres_of_topmost_atoms_μB": [{"Cr": 1.69}, {"Cr": 3.21}], "their_moment_within_spheres_in_the_crystal_μB": [{"Cr": 1.94}, {"Cr": 1.94}]}, "structure": {"cell": {"a": 10.726, "b": 3.901, "c": 6.968, "beta": 126.7}, "sites": [["Y", "4i", 0.4315, 0, 0.7061], ["Cr", "4i", 0.2038, 0, 0.0814], ["Si", "4i", 0.1394, 0, 0.6763], ["C", "2a", 0, 0, 0]], "relaxed_in": "r²SCAN", "starting_structure": "a calculated one from the Open Quantum Materials Database", "slab": {"atoms": 14, "thickness_A": 10.5, "surface_cell": {"a": 3.9, "b": 6.04, "gamma": 108.8}}}, "ground_state": {"method": "r²SCAN", "program": "dft", "energy_above_hull_meV_per_atom": 0, "magnetic_order": "antiferromagnetic"}, "notes_on_the_results": {"notes": ["Another cut of this face gives 1.94 J/m²."]}, "run_times": {"this_property": ["The learned potential PET-OMat, first guess at the structure, which DFT may not use (14 atoms): 17 s on 4 vCPUs (Intel Xeon).", "The learned potential PET-OMat, screening and relaxations of candidate slabs, 3 runs (at most 96 atoms): from 27 s (1 face) to 2.1 min (14 faces) on 16 vCPUs, summing to 3.6 min.", "r²SCAN relaxation in a fixed cell, 5 runs (spin-polarised, cell with vacuum): from 47 s (28 atoms, 40 k-points, 5 steps) to 6.1 min (84 atoms, 15 k-points, 7 steps) on 16 vCPUs (AMD EPYC), summing to 13 min.", "r²SCAN single point, 10 runs (spin-polarised): from 43 s (14 atoms, 1,372 k-points) to 3.3 min (84 atoms, 28 k-points, cell with vacuum) on 16 vCPUs, summing to 15 min.", "Together these used 8.6 vCPU-hours.", "These runs were for 5 cuts of its faces together."]}}